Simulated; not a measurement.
{"step": "Al(CH3CH(CH2)CH3)* + H* → Al* + CH3CH(CH3)CH3*", "abbreviations": {"CH3CH(CH2)CH3": "isobutyl, C4H9"}, "face": "RhAl(110)", "about": "Part of a network of reactions for the thermal atomic layer deposition of RhAl on itself. The slab was cut from the crystal at rev-vdW-DF2's lattice (a = 2.990 Å), and is 6.4 Å thick, with its lowest 50% of atoms held and Al and Rh outermost. In rev-vdW-DF2 it had the lowest surface energy of 8 endings of 5 low-index faces that aren't polar, each in its smallest cell, at chemical potentials midway between those of the film's equilibria with its two neighbouring solids. In rev-vdW-DF2's tests of this slab with Cl, CO and an adatom, a finer k-mesh than the energies' moved an energy of adsorption by up to 0.04 eV (2.3%), a wider cell (where the site was the same) by 0.009 eV (0.5%), and more held layers by 0.06 eV (3.7%), where the percentages are of those energies' mean size.", "method": "Plane-wave PAW DFT in our DFT code. rev-vdW-DF2 made the structures and vibrations, from starts that learned potentials proposed, and r²SCAN+rVV10, optB88-vdW and RPBE are single points on those structures. optB88-vdW is close kin to rev-vdW-DF2, so their agreement shows little, and RPBE has no dispersion, so it binds large fragments too weakly. A star marks what is adsorbed. Each fragment is alone in its cell on a clean face, where a film that grows is crowded and rough. Energies are electronic, with no zero-point energy unless they say so. The slab is Al32Rh32, with its lowest 32 atoms held, in a cell of 1.01 nm² by 25 Å, with a dipole correction. Its k-mesh is 2×2 shifted for structures and 3×3 for energies, which are extrapolated from a Gaussian smearing of 0.2 eV. Each energy had a search for lower electronic states. rev-vdW-DF2's also tested for a magnet, and the other methods have spin only where it found one. Wavenumbers are with the slab held still, so by the reduced mass the stretch of a bond to one of its atoms is too low, by up to about half where that atom is much the lighter. Reactants and products are each at their lowest found, and apart, from runs that aren't among those timed here. Atoms count as bonded within 1.22 times the sum of their covalent radii plus 0.1 Å, and hollows of different stacking aren't told apart.", "search": "The learned potential PET-MAD began 18 scans and 40 guesses with the bonds half made, and refined the lowest, which it also tried at 24 other places. Another learned potential climbed from 32 copies of the lowest tops. DFT tried 4 of the lowest paths, and a lower one may exist. Moves between sites and conformers are taken to be faster than the step. One calculator jumped between all these structures, which is the likely cause of any warning on its trajectory's energy.", "known_errors": ["Against 15 barriers of small molecules on Ru, Rh, Ir and NiAl, derived from measurements (three are those of functionals that match molecular beams, one of them RPBE), the mean absolute error was 0.41 eV (46% of the mean size) in rev-vdW-DF2, 0.50 (55%) in r²SCAN+rVV10, 0.35 (39%) in optB88-vdW and 0.16 (18%) in RPBE. On average rev-vdW-DF2 put the 7 from the gas 0.56 eV (77%) too low, the 5 splittings on the surface 0.29 eV (31%) too low and the 3 recombinations 0.28 eV (22%) too high. In rev-vdW-DF2, 29 differences between them of over 0.2 eV (0.87 on average) were 58% off, and 86% had the right sign. So rev-vdW-DF2 missed our pass mark (0.2 eV and 25%, with differences under 50% off and 85% right in sign). RPBE met it. Trends between faces are barely tested. No measured case had a halogen, a precursor or a large ligand, or was on Mo or a silicide.", "In all 26 whole reactions that were checked against tabulated enthalpies (of metal halides, carbonyls and RuO₄), all four methods put the way from the gaseous precursor to the film too far uphill, by a mean 1.6 to 1.9 eV a molecule (47% to 57% of the mean size). Their spread doesn't show this error, and how it's shared among the steps is unknown.", "A random 162 steps were searched again on PET-MAD alone, about three times as hard and from another seed. In rev-vdW-DF2 its top was over 0.1 eV lower (about 14% of a typical barrier) in 24, and that much higher in 11. Only 10 of the lower ones were converged saddles that lead to the products, and those were at most 0.5 eV lower.", "As a test of the program alone, VASP made r²SCAN+rVV10 single points on the same structures for 1099 steps of smaller fragments without spin. Its barriers differed from our DFT code's by a mean 0.004 eV (0.6% of their mean size), and by at most 0.03."], "outcome": "The top is a saddle that was converged on DFT's forces, with a negative curvature along its mode. DFT relaxations from its two sides gave the structures before and after it. Those could stop at 0.05 eV/Å, so either may be a shelf and no true minimum.", "top_above_the_reactants_eV": {"rev-vdW-DF2": 1.71, "r²SCAN+rVV10": 1.79, "optB88-vdW": 1.75, "RPBE": 1.83, "range": "0.12 eV, 7% of their mean size (0.08 eV without RPBE)"}, "reaction_energy_eV": {"rev-vdW-DF2": 0.44, "r²SCAN+rVV10": 0.57, "optB88-vdW": 0.39, "RPBE": 0.67, "range": "0.28 eV, 54% of their mean size (0.18 eV without RPBE)", "signs": "agree"}, "rates": {"about": "By transition-state theory, at kT/h over the highest in free energy of the top and the two sides, with no tunnelling, diffusion or count of equivalent paths. Where two fragments meet, a constant is per site, and is to be multiplied by both coverages. The adsorbate's atoms vibrate harmonically on a rigid slab, with imaginary modes and those under 50 cm⁻¹ raised to that, which understates the entropy of what is loosely bound.", "°C": [200, 300, 400], "forward": {"rev-vdW-DF2_zero_point_change_to_the_top_eV": -0.02, "rev-vdW-DF2_prefactor_over_the_top_at_300_°C_per_s": "6.7e+12", "log10_rate_constant_per_s": {"rev-vdW-DF2": [-5.2, -2.0, 0.2], "r²SCAN+rVV10": [-6.1, -2.8, -0.4], "optB88-vdW": [-5.7, -2.4, -0.1], "RPBE": [-6.5, -3.1, -0.7], "range": [1.3, 1.1, 0.9], "range_without_RPBE": [0.9, 0.8, 0.6]}}, "backward": {"rev-vdW-DF2_zero_point_change_to_the_top_eV": -0.13, "rev-vdW-DF2_prefactor_over_the_top_at_300_°C_per_s": "2.6e+12", "log10_rate_constant_per_s": {"rev-vdW-DF2": [0.3, 2.4, 3.9], "r²SCAN+rVV10": [0.8, 2.9, 4.3], "optB88-vdW": [-0.7, 1.7, 3.3], "RPBE": [1.4, 3.4, 4.8], "range": [2.1, 1.7, 1.5], "range_without_RPBE": [1.5, 1.2, 1.0]}}}, "in_rev-vdW-DF2": {"apart": {"Al(CH3CH(CH2)CH3)*": "Al to 2 Al and 2 Rh", "H*": "H to 1 Al and 2 Rh", "Al*": "Al to 2 Al and 2 Rh", "CH3CH(CH3)CH3*": "no bond to the slab"}, "along_the_path": {"before": {"eV_against_the_top_on_the_structures_mesh": -1.61, "parting_Al1–C2_Å": 1.96, "forming_C2–H15_Å": 3.01, "bonded": "Al to 2 Al and 2 Rh; H to 1 Rh"}, "top": {"eV_against_the_top_on_the_structures_mesh": 0.0, "parting_Al1–C2_Å": 2.18, "forming_C2–H15_Å": 1.46, "bonded": "Al to 2 Al and 2 Rh; H to 1 Rh"}, "after": {"eV_against_the_top_on_the_structures_mesh": -1.22, "parting_Al1–C2_Å": 4.16, "forming_C2–H15_Å": 1.1, "bonded": "Al to 2 Al and 2 Rh"}}, "at_the_top": {"bonds_to_the_slab_Å": {"Al1–Rh(s)": [2.35, 2.48], "Al1–Al(s)": [2.88, 2.89], "H15–Rh(s)": [2.01]}, "own_bonds_Å": {"Al1–C2": 2.18, "C2–C5": 1.54, "C5–C7": 1.53, "C5–C11": 1.53, "Al1–H15": 1.75}, "bader_charge_e": 0.98, "bader_charges_e": {"Al1": 1.43, "C2": -0.47, "C5": 0.08, "C7": 0.03, "C11": 0.02}, "work_function_eV": {"clean": 5.05, "with_it": 4.11}, "d_band_centre_of_the_bonded_atoms_when_clean_eV": -1.61, "largest_move_of_a_slab_atom_Å": 0.11, "wavenumbers_cm-1": "1236i 30 46 63 95 128 134 199 228 236 275 345 390 402 448 504 791 891 896 925 940 969 1044 1125 1147 1181 1305 1317 1347 1357 1370 1429 1434 1447 1451 1572 2828 2860 2915 2931 2953 2971 2998 3007 3007", "structure_Å": "Al1 0.00 0.00 1.81; C2 -1.08 -1.12 3.34; H3 -0.26 -0.89 4.06; H4 -1.90 -0.39 3.48; C5 -1.54 -2.56 3.62; H6 -2.15 -2.89 2.75; C7 -2.43 -2.63 4.86; H8 -1.88 -2.30 5.76; H9 -3.32 -1.99 4.75; H10 -2.77 -3.66 5.04; C11 -0.33 -3.49 3.73; H12 -0.65 -4.54 3.84; H13 0.32 -3.43 2.84; H14 0.28 -3.22 4.61; H15 -1.04 -1.40 1.91; Al(s) -1.83 1.19 -0.07; Al(s) 1.75 -1.34 -0.06; Rh(s) 0.81 1.14 -0.08; Rh(s) -0.91 -1.31 -0.10"}}, "run_times": ["a search for a fragment's poses with the learned potential PET-MAD (78 atoms): 737 s on 16 vCPUs (Intel Xeon).", "a search for a step's saddles with the learned potential PET-MAD (79 atoms): 1,388 s on 16 vCPUs (AMD EPYC).", "rev-vdW-DF2 search for a saddle and its ends in our DFT code, with the learned potential PET-MAD choosing the steps, 2 runs (79 atoms): 489 to 689 s each on 16 vCPUs (AMD EPYC).", "rev-vdW-DF2 relaxation of a slab in our DFT code (64 atoms): 21 s on 16 vCPUs (AMD EPYC).", "rev-vdW-DF2 single point on a slab in our DFT code, with a search for lower electronic states, 3 runs (64 to 79 atoms): 12 to 186 s each on 16 vCPUs (AMD EPYC).", "r²SCAN+rVV10 single point on a slab in our DFT code, with a search for lower electronic states, 2 runs (64 to 79 atoms): 72 to 90 s each on 16 vCPUs (AMD EPYC).", "optB88-vdW single point on a slab in our DFT code, with a search for lower electronic states, 2 runs (64 to 79 atoms): 21 to 38 s each on 16 vCPUs (AMD EPYC).", "RPBE single point on a slab in our DFT code, with a search for lower electronic states, 2 runs (64 to 79 atoms): 18 to 101 s each on 16 vCPUs (AMD EPYC, Intel Xeon).", "searches for saddles and their ends with a learned potential, and not DFT (79 atoms): 7 s on one shared H100.", "rev-vdW-DF2 force constants of an adsorbate by finite differences in our DFT code, 3 runs (79 atoms): 300 to 302 s each on 16 vCPUs (AMD EPYC)."]}